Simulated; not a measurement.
{"formula": "KNaAmF6", "space_group": "P-1", "property": "magnetic ground state among collinear orders", "method": {"name": "r²SCAN", "program": "dft", "known_error": "On compounds of Ce, Yb and the actinides in our tests, it told rightly whether a magnet has a net moment or is an antiferromagnet in 29 of 41, and gave moments to 30 of 43 that have no magnetic order."}, "notes": ["The moments are spins alone, and a site's is that within a sphere whose radius is about 0.4 of its atom's shortest bond.", "The values with spin–orbit coupling rest on a further run, with no atom moved and the spins started along c. All the others leave it out.", "Nearly all the compounds of Am from which the hull is built are copies of like elements' compounds, so a missing competing phase is likelier than usual.", "A partly filled 5f shell has several states in r²SCAN, and a calculation can end in one that is up to 0.1 eV per atom above the lowest, with another gap and another ranking of the magnetic orders. An order of the 5f electrons can distort a crystal far more here than it really does: in our tests it strained a cubic one by 3.5%. In our tests against measurement, r²SCAN bound trivalent americium too weakly, by about 0.8 eV for each Am atom, and tetravalent by 0.4. So it can make americium divalent where it really isn't.", "The moments on americium are the spins alone, without the orbital moment, which opposes the spin and is usually as large or larger. The real moments on americium, and their order, may be quite different, or they may vanish.", "r²SCAN puts the filled 5f levels of americium too high and the empty ones too low, so the real gap may be much wider than r²SCAN's, as it was by 1.5 to 2 eV in our tests of three dioxides."], "caution": "Some of these results are doubtful; see the notes after them.", "values": {"magnetic_order": "ferromagnetic", "kind_of_order_is_decided_in_this_method": false, "net_moment_μB_per_formula_unit": 5.0, "magnetisation_T": 0.46, "site_moments_μB": {"Am": 4.55}, "with_spin_orbit": {"sizes_of_spin_moments_μB": {"Am": 4.34}, "net_spin_moment_μB_per_formula_unit": 4.81}, "without_it_on_the_same_k_points": {"sizes_of_spin_moments_μB": {"Am": 4.55}, "net_spin_moment_μB_per_formula_unit": 5.0}, "list_of_orders_from_another_structure_or_filling": [{"order": "parallel spins", "energy_meV_per_magnetic_atom": 0}, {"order": "spins opposed in none of the Am–Am pairs at 3.96 Å, half at 4.06 Å and all at 6.77 Å", "energy_meV_per_magnetic_atom": 0.5}, {"order": "spins opposed in all of the Am–Am pairs at 3.96 Å, none at 4.06 Å and none at 6.77 Å", "energy_meV_per_magnetic_atom": 0.7}, {"order": "spins opposed in none of the Am–Am pairs at 3.96 Å, half at 4.06 Å and none at 6.77 Å", "energy_meV_per_magnetic_atom": 2.5}]}, "structure": {"cell": {"a": 6.134, "b": 6.2, "c": 7.707, "alpha": 89.42, "beta": 89.68, "gamma": 60.43}, "sites": [["K", "2i", 0.1705, 0.1595, 0.3892], ["Na", "2i", 0.4935, 0.5073, 0.7817], ["Am", "2i", 0.1617, 0.1773, 0.8788], ["F", "2i", 0.0857, 0.8236, 0.8982], ["F", "2i", 0.1225, 0.7636, 0.3173], ["F", "2i", 0.1822, 0.4301, 0.0978], ["F", "2i", 0.236, 0.3783, 0.673], ["F", "2i", 0.3911, 0.8854, 0.6889], ["F", "2i", 0.4372, 0.8697, 0.087]], "relaxed_in": "r²SCAN", "starting_structure": "a guess, made by putting other elements into another crystal's structure, with its cell estimated from like compounds, by learned potentials and a fit to DFT's volumes"}, "ground_state": {"method": "r²SCAN", "program": "dft", "energy_above_hull_meV_per_atom": 10}, "notes_on_the_results": {"notes": ["By their coarse meshes of k-points, the list's energies can be several meV off.", "The runs in the list of orders had another structure, spin state or filling of the orbitals than the ground state, so their energies don't measure the coupling of its spins.", "The crystal's relaxation began in space group P-3 with 18 atoms in the primitive cell, and didn't keep that symmetry.", "The magnetic order is undecided, since the lowest states are too close to rank with confidence. One of them has opposed spins and no net moment, and the values are for another.", "This is the lowest state found from 19 collinear starts. The list's distances and energies, per Am, are from rougher runs with fewer k-points, on one structure close to the final one. With the two compared states relaxed and with the full k-points, the best other state (spins opposed in all of the pairs at 3.96 Å, none at 4.06 Å and all at 6.77 Å) lies 0.6 meV per Am higher. In the rougher runs, an opposed order at +2.9 meV per Am has a gap in r²SCAN that is 0.09 eV wider than parallel spins'. The list leaves out further states, from +2.9 up.", "The starting structure's symmetry leaves electrons in a partly filled degenerate level, so strains that split it were tried too, and led to this state.", "Parallel spins gain 196 meV per Am on leaving the crystal's symmetry, under which the electrons share a degenerate level's orbitals equally. That comes from filling some of those orbitals rather than others, together with the distortion, and mostly from the filling if the atoms hardly move.", "Spin–orbit coupling, which the search of orders leaves out, splits an f shell's levels by itself, so the real crystal may gain nothing by distorting."]}}